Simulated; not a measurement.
{"series": "Ions by the loss of N2 from Ni(CO)ₙ(N2), in the gas", "what_changes": "the number of CO ligands, n", "about": "These values are gathered from the members' own records, and the series may have further members that aren't given here. A pair of members is compared in the methods that have both. The methods disagree on it if two put it in opposite orders, each by more than any stated margin, and it's otherwise too close to tell if one is within that margin. Signs are counted likewise. A percentage is null where the mean size is within the margin. Agreement between methods doesn't show that they're right.", "quantities": [{"quantity": "the threshold at 0 K of dissociative ionisation, in eV", "methods_and_checks": ["A threshold is the least energy that an electron has to bring for the parts at rest, with no barrier or resonance calculated, and a negative one means that the step gives out energy. Single points in PySCF, in a triple-zeta basis with diffuse functions (quadruple zeta for CCSD(T)), on ωB97X-D3(BJ) structures, with a shared spin–orbit shift and, unless the value is vertical, zero-point energy. A member may never have been made. Each ion has the lowest form that any start reached. Other isomers weren't searched for, and may lie lower. The check that follows covers only the members that are marked as within it. On 16 measured thresholds of dissociative ionisation (of halomethanes, three hydrides and three carbonyls), ωB97M-V is off by a mean of 0.25 eV (2.1%), which passes the limit of 3% that was set beforehand, as do its trends."], "members": [{"member": "e⁻ + Ni(N2) → Ni⁺ + N2 + 2 e⁻", "note": "ωB97M-V is 0.79 eV from CCSD(T) for this value, so the main value is unsure. CCSD(T) is unsure, since its triples move it by 1.27 eV for this value.", "ωB97M-V": 7.73, "PBE0-D3(BJ)": 8.12, "r²SCAN-D4": 9.17, "B2GP-PLYP-D3(BJ)": 9.12, "CCSD(T)": 8.53}, {"member": "e⁻ + Ni(CO)(N2) → Ni(CO)⁺ + N2 + 2 e⁻", "note": "ωB97M-V is 0.84 eV from CCSD(T) for this value, so the main value is unsure. CCSD(T) is unsure, since its triples move it by 1.25 eV for this value.", "ωB97M-V": 8.13, "PBE0-D3(BJ)": 8.54, "r²SCAN-D4": 9.51, "B2GP-PLYP-D3(BJ)": 9.96, "CCSD(T)": 8.97}, {"member": "e⁻ + Ni(CO)2(N2) → Ni(CO)2⁺ + N2 + 2 e⁻", "note": "ωB97M-V is 0.83 eV from CCSD(T) for this value, so the main value is unsure. CCSD(T) is unsure, since its triples move it by 1.41 eV for this value. Its own record has more doubts.", "ωB97M-V": 7.73, "PBE0-D3(BJ)": 8.14, "r²SCAN-D4": 9.19, "B2GP-PLYP-D3(BJ)": 9.91, "CCSD(T)": 8.56}, {"member": "e⁻ + Ni(CO)3(N2) → Ni(CO)3⁺ + N2 + 2 e⁻", "note": "ωB97M-V lies 0.38 eV outside the other functionals' range for this value, so the main value is unsure. In smaller compounds of transition metals where it did so, CCSD(T) usually lay towards the others. The double hybrid lies 1.14 eV outside the other functionals' range for this value. Either side may be wrong, as where one determinant describes a species badly.", "ωB97M-V": 7.75, "PBE0-D3(BJ)": 8.13, "r²SCAN-D4": 9.13, "B2GP-PLYP-D3(BJ)": 10.27}], "agreement": {"margin": 0.05, "all methods": {"on_each_member's_sign": {"agree": 4, "disagree": 0}, "on_each_pair's_order": {"agree": 1, "disagree": 2, "too_close_to_tell": 3}}, "PBE0-D3(BJ) against ωB97M-V": {"on_each_member's_sign": {"agree": 4, "disagree": 0}, "on_each_pair's_order": {"agree": 3, "disagree": 0, "too_close_to_tell": 3}, "mean_difference": 0.397, "mean_absolute_difference_as_percent_of_the_mean_size": 5.1, "mean_absolute_difference_in_changes_between_members_as_percent_of_their_mean_size": 9.0}, "r²SCAN-D4 against ωB97M-V": {"on_each_member's_sign": {"agree": 4, "disagree": 0}, "on_each_pair's_order": {"agree": 3, "disagree": 0, "too_close_to_tell": 3}, "mean_difference": 1.41, "mean_absolute_difference_as_percent_of_the_mean_size": 18.1, "mean_absolute_difference_in_changes_between_members_as_percent_of_their_mean_size": 24.6}, "B2GP-PLYP-D3(BJ) against ωB97M-V": {"on_each_member's_sign": {"agree": 4, "disagree": 0}, "on_each_pair's_order": {"agree": 1, "disagree": 1, "too_close_to_tell": 4}, "mean_difference": 1.98, "mean_absolute_difference_as_percent_of_the_mean_size": 25.3, "mean_absolute_difference_in_changes_between_members_as_percent_of_their_mean_size": 306.6}, "CCSD(T) against ωB97M-V": {"on_each_member's_sign": {"agree": 3, "disagree": 0}, "on_each_pair's_order": {"agree": 2, "disagree": 0, "too_close_to_tell": 1}, "mean_difference": 0.823, "mean_absolute_difference_as_percent_of_the_mean_size": 10.5, "mean_absolute_difference_in_changes_between_members_as_percent_of_their_mean_size": 10.0}}}, {"quantity": "the threshold at 0 K of dissociative attachment, with the electron on what remains, in eV", "methods_and_checks": ["A threshold is the least energy that an electron has to bring for the parts at rest, with no barrier or resonance calculated, and a negative one means that the step gives out energy. Single points in PySCF, in a triple-zeta basis with diffuse functions (quadruple zeta for CCSD(T)), on ωB97X-D3(BJ) structures, with a shared spin–orbit shift and, unless the value is vertical, zero-point energy. A member may never have been made. Each ion has the lowest form that any start reached. Other isomers weren't searched for, and may lie lower. Thresholds of attachment aren't checked against measurements."], "members": [{"member": "e⁻ + Ni(N2) → Ni⁻ + N2", "note": "ωB97M-V is 0.59 eV from CCSD(T) for this value, so the main value is unsure. CCSD(T) is unsure, since its triples move it by 0.82 eV for this value.", "ωB97M-V": -0.83, "PBE0-D3(BJ)": -0.71, "r²SCAN-D4": -0.09, "B2GP-PLYP-D3(BJ)": 0.48, "CCSD(T)": -0.24}, {"member": "e⁻ + Ni(CO)(N2) → Ni(CO)⁻ + N2", "ωB97M-V": 0.64, "PBE0-D3(BJ)": 0.6, "r²SCAN-D4": 0.61, "B2GP-PLYP-D3(BJ)": 0.6, "CCSD(T)": 0.47}, {"member": "e⁻ + Ni(CO)2(N2) → Ni(CO)2⁻ + N2", "note": "The double hybrid lies 2.11 eV outside the other functionals' range for this value. Either side may be wrong, as where one determinant describes a species badly. In the reference determinant of CCSD(T), Ni(CO)2⁻ is a mixture of spins (⟨S²⟩ is 1.10, against 0.75 for a pure doublet), which makes CCSD(T) and B2GP-PLYP-D3(BJ) less sure.", "ωB97M-V": 0.04, "PBE0-D3(BJ)": -0.03, "r²SCAN-D4": 0.1, "B2GP-PLYP-D3(BJ)": 2.22, "CCSD(T)": 0.31}, {"member": "e⁻ + Ni(CO)3(N2) → Ni(CO)3⁻ + N2", "note": "In the reference determinant of B2GP-PLYP-D3(BJ), Ni(CO)3⁻ is a mixture of spins (⟨S²⟩ is 0.99, against 0.75 for a pure doublet), which makes B2GP-PLYP-D3(BJ) less sure.", "ωB97M-V": -0.71, "PBE0-D3(BJ)": -0.93, "r²SCAN-D4": -0.99, "B2GP-PLYP-D3(BJ)": -0.18}], "agreement": {"margin": 0.05, "all methods": {"on_each_member's_sign": {"agree": 2, "disagree": 1, "too_close_to_tell": 1}, "on_each_pair's_order": {"agree": 4, "disagree": 2}}, "PBE0-D3(BJ) against ωB97M-V": {"on_each_member's_sign": {"agree": 3, "disagree": 0, "too_close_to_tell": 1}, "on_each_pair's_order": {"agree": 5, "disagree": 1}, "mean_difference": -0.0525, "mean_absolute_difference_as_percent_of_the_mean_size": 20.3, "mean_absolute_difference_in_changes_between_members_as_percent_of_their_mean_size": 20.3}, "r²SCAN-D4 against ωB97M-V": {"on_each_member's_sign": {"agree": 3, "disagree": 0, "too_close_to_tell": 1}, "on_each_pair's_order": {"agree": 5, "disagree": 1}, "mean_difference": 0.122, "mean_absolute_difference_as_percent_of_the_mean_size": 50.0, "mean_absolute_difference_in_changes_between_members_as_percent_of_their_mean_size": 61.0}, "B2GP-PLYP-D3(BJ) against ωB97M-V": {"on_each_member's_sign": {"agree": 2, "disagree": 1, "too_close_to_tell": 1}, "on_each_pair's_order": {"agree": 4, "disagree": 2}, "mean_difference": 0.995, "mean_absolute_difference_as_percent_of_the_mean_size": 182.9, "mean_absolute_difference_in_changes_between_members_as_percent_of_their_mean_size": 144.2}, "CCSD(T) against ωB97M-V": {"on_each_member's_sign": {"agree": 2, "disagree": 0, "too_close_to_tell": 1}, "on_each_pair's_order": {"agree": 3, "disagree": 0}, "mean_difference": 0.23, "mean_absolute_difference_as_percent_of_the_mean_size": 68.2, "mean_absolute_difference_in_changes_between_members_as_percent_of_their_mean_size": 51.7}}}]}